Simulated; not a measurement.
{"formula": "ZnC2S2O6F6", "space_group": "R-3", "property": "one free layer's structure and bands, and the energy to peel it off the crystal", "method": {"name": "r²SCAN+rVV10, with HSE06 for the gap that is marked so", "program": "dft", "known_error": "In our tests its exfoliation energies lay within the wide scatter of measurements for three crystals and 35% under the one measurement for a fourth, the gaps of 11 monolayers were on average a fifth narrower than tunnelling spectra give on a substrate (which itself narrows them), and the ionisation energies of three dichalcogenides were within 0.15 eV of the usual values on a substrate, so that with the narrow gaps their affinities came out 0.4 to 0.6 eV too large, while wide-gap BN's ionisation energy was 1.5 eV too small. Those tests were all without HSE06."}, "notes": ["The layer's values leave out spin–orbit coupling.", "The shortest contact between the crystal's layers is F–F.", "The layer was relaxed with about 14 Å of vacuum between its images, keeping its symmetry, and wasn't tested for distortions or unstable vibrations. Its cell is converged to about 0.3% by its stress, with any steps made between relaxations in fixed cells.", "The space group and the ground state are the bulk crystal's, as are the sizes of the errors in the later notes, though their warnings about the method hold for the layer too.", "The remaining notes are on the crystal's structure and ground state.", "The gap in r²SCAN+rVV10 is typically 20 to 30% too narrow, by our tests."], "caution": "Some of these results are doubtful; see the notes after them.", "values": {"exfoliation_energy_meV_per_Å2": 10.6, "exfoliation_energy_meV_per_atom": 13, "layer_band_gap_eV": 6.69, "layer_gap_is_direct": false, "layer_least_direct_gap_eV": 6.92, "layer_valence_top_at": "M", "layer_conduction_bottom_at": "Γ", "layer_band_gap_hse06_eV": 8.13, "layer_ionisation_energy_eV": 7.94, "layer_electron_affinity_eV": 1.25, "layer_magnetic_order": "none", "layer_thickness_between_outermost_nuclei_Å": 7.77, "layer_strain_when_freed_percent": 0.0, "layer_spacing_in_the_crystal_Å": 10.22, "shortest_contact_between_layers_Å": 2.93}, "structure": {"free_layer": {"layer_group_in_its_standard_setting": "p-3", "cell": {"a": 4.868, "b": 4.868, "gamma": 120.0}, "columns": ["element", "x", "y", "height_Å"], "atoms": [["Zn", 0.0, 0.0, 0.0], ["C", 0.3333, 0.6667, -3.439], ["C", 0.6667, 0.3333, 3.439], ["S", 0.3333, 0.6667, -1.593], ["S", 0.6667, 0.3333, 1.593], ["O", 0.0566, 0.6921, -1.242], ["O", 0.3079, 0.3646, -1.242], ["O", 0.6354, 0.9434, -1.242], ["O", 0.3646, 0.0566, 1.242], ["O", 0.6921, 0.6354, 1.242], ["O", 0.9434, 0.3079, 1.242], ["F", 0.071, 0.4146, -3.883], ["F", 0.3436, 0.929, -3.883], ["F", 0.5854, 0.6564, -3.883], ["F", 0.4146, 0.3436, 3.883], ["F", 0.6564, 0.071, 3.883], ["F", 0.929, 0.5854, 3.883]], "relaxed_in": "r²SCAN+rVV10"}, "bulk_crystal": {"cell": {"a": 4.868, "c": 30.664}, "sites": [["Zn", "3a", 0, 0, 0], ["C", "6c", 0, 0, 0.2212], ["S", "6c", 0, 0, 0.2814], ["O", "18f", 0.0311, 0.39, 0.3738], ["F", "18f", 0.0212, 0.2675, 0.2068]], "relaxed_in": "r²SCAN+rVV10", "starting_structure": "a calculated one from the Materials Cloud three-dimensional crystals database, as copied in the data set Massive Atomic Diversity"}}, "ground_state": {"method": "r²SCAN+rVV10", "program": "dft", "energy_above_hull_meV_per_atom": 127, "magnetic_order": "none"}, "notes_on_the_results": {"notes": ["Where the edges lie is less sure than the gap, since other valleys may come close.", "In HSE06, by the DFT code, at the same positions and without spin–orbit coupling, the layer's gap is 8.13 eV, indirect by 0.21 eV. The crystal's gap in HSE06 is 8.14 eV.", "The lowest empty level lies so near the vacuum's that it may be a diffuse state, which spreads out from the layer's faces. Its depth, and so the gap and the affinity, can depend much on the functional."]}, "run_times": {"this_property": ["r²SCAN+rVV10 single point, 6 runs (17 atoms): from 7 s to 14 s (both of those: 75 k-points) on 4 vCPUs (AMD EPYC), summing to 59 s.", "r²SCAN+rVV10 single point (17 atoms, 75 k-points): 7 s on 16 vCPUs (AMD EPYC).", "r²SCAN+rVV10 relaxation in a fixed cell, 2 runs (17 atoms, 25 k-points, cell with vacuum): 7 s (8 steps) and 9 s (7 steps) on 16 vCPUs (AMD EPYC).", "r²SCAN+rVV10 single point with band energies, 2 runs (17 atoms, 25 k-points, cell with vacuum): 7 s (bands at 24 k-points) and 15 s (bands at 41 k-points) on 16 vCPUs.", "HSE06 single point with band energies (17 atoms, 16 k-points, bands at 1 k-point, cell with vacuum): 16 s on 16 vCPUs (AMD EPYC).", "HSE06 single point (17 atoms, 32 k-points): 8 s on 16 vCPUs (AMD EPYC).", "Together these used 22 vCPU-minutes."]}}